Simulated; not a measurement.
{"formula": "Cs2SnF6", "space_group": "P-3m1", "property": "shifts of the vibrations at Γ with pressure", "method": {"name": "harmonic modes at Γ, from force constants by perturbation theory in r²SCAN, in cells with 2% less and more volume, with the shape and atoms relaxed", "program": "The DFT code, with our own scripts for the modes and their slopes", "known_error": "In our tests on 14 insulators without moments, half of 62 measured slopes, all under 10 cm⁻¹ per GPa, were met within 0.4, and nine in ten within 1.1."}, "notes": ["A Grüneisen parameter is −d ln ν/d ln V, and a slope is that times the frequency over the bulk modulus, both at zero pressure and 0 K.", "In our tests, two codes' Grüneisen parameters differed by up to 0.15 for lines above 170 cm⁻¹, and mostly by up to 0.4 for those from 90 to 150, and none under 90 was compared. For a line near 90 cm⁻¹ that pressure softens fast, they were −5.9 and −4.4.", "Polar modes are taken at their transverse frequencies.", "The values leave out spin–orbit coupling.", "The remaining notes are on the crystal's structure and ground state.", "The gap of a halide in r²SCAN is typically 25 to 35% too narrow, by our tests."], "caution": "The crystal's structure or ground state is in some doubt; see the notes after the results.", "structure": {"cell": {"a": 6.328, "c": 4.998}, "sites": [["Cs", "2d", "1/3", "2/3", 0.3019], ["Sn", "1a", 0, 0, 0], ["F", "6i", 0.1504, 0.8496, 0.7809]], "relaxed_in": "r²SCAN", "starting_structure": "a calculated one from the Materials Project"}, "values": {"highest_mode_slope_cm-1_per_GPa": 5.8, "highest_mode_gruneisen_parameter": 0.26, "least_gruneisen_parameter_of_modes_from_50_cm-1": -0.26, "modes": [{"frequency_cm-1": 56, "symmetry": "A1g", "allowed_in": "Raman", "gruneisen_parameter": 3.3, "slope_cm-1_per_GPa": 7.6, "kinetic_energy_and_motion": "Cs 100%"}, {"frequency_cm-1": 67, "symmetry": "Eg", "allowed_in": "Raman", "gruneisen_parameter": 2.1, "slope_cm-1_per_GPa": 5.8, "kinetic_energy_and_motion": "Cs 69%, F 31%"}, {"frequency_cm-1": 68, "symmetry": "A2u", "allowed_in": "infrared", "gruneisen_parameter": 4.6, "slope_cm-1_per_GPa": 12.5, "kinetic_energy_and_motion": "Cs 47%, Sn 27%, F 26%"}, {"frequency_cm-1": 81, "symmetry": "Eg", "allowed_in": "Raman", "gruneisen_parameter": 3.0, "slope_cm-1_per_GPa": 9.8, "kinetic_energy_and_motion": "F 69%, Cs 31%; turns SnF₆ groups"}, {"frequency_cm-1": 84, "symmetry": "A2g", "allowed_in": "neither Raman nor infrared", "gruneisen_parameter": 3.1, "slope_cm-1_per_GPa": 10.5, "kinetic_energy_and_motion": "F 100%; turns SnF₆ groups"}, {"frequency_cm-1": 86, "symmetry": "Eu", "allowed_in": "infrared", "gruneisen_parameter": 3.0, "slope_cm-1_per_GPa": 10.3, "kinetic_energy_and_motion": "Cs 46%, F 29%, Sn 24%"}, {"frequency_cm-1": 161, "symmetry": "Eu", "allowed_in": "infrared", "gruneisen_parameter": 0.9, "slope_cm-1_per_GPa": 6.1, "kinetic_energy_and_motion": "F 100%; bends SnF₆ groups"}, {"frequency_cm-1": 180, "symmetry": "A1u", "allowed_in": "neither Raman nor infrared", "gruneisen_parameter": 0.88, "slope_cm-1_per_GPa": 6.5, "kinetic_energy_and_motion": "F 100%; bends SnF₆ groups"}, {"frequency_cm-1": 210, "symmetry": "A2u", "allowed_in": "infrared", "gruneisen_parameter": -0.26, "slope_cm-1_per_GPa": -2.2, "kinetic_energy_and_motion": "F 71%, Sn 29%; bends SnF₆ groups"}, {"frequency_cm-1": 238, "symmetry": "Eg", "allowed_in": "Raman", "gruneisen_parameter": 0.29, "slope_cm-1_per_GPa": 2.8, "kinetic_energy_and_motion": "F 100%; bends SnF₆ groups"}, {"frequency_cm-1": 242, "symmetry": "Eu", "allowed_in": "infrared", "gruneisen_parameter": 0.12, "slope_cm-1_per_GPa": 1.2, "kinetic_energy_and_motion": "F 70%, Sn 30%; bends SnF₆ groups"}, {"frequency_cm-1": 245, "symmetry": "A1g", "allowed_in": "Raman", "gruneisen_parameter": 0.4, "slope_cm-1_per_GPa": 4.0, "kinetic_energy_and_motion": "F 100%; bends SnF₆ groups"}, {"frequency_cm-1": 452, "symmetry": "Eg", "allowed_in": "Raman", "gruneisen_parameter": 0.32, "slope_cm-1_per_GPa": 5.8, "kinetic_energy_and_motion": "F 100%; stretches Sn–F antisymmetrically"}, {"frequency_cm-1": 529, "symmetry": "A2u", "allowed_in": "infrared", "gruneisen_parameter": 0.25, "slope_cm-1_per_GPa": 5.4, "kinetic_energy_and_motion": "F 80%, Sn 20%; stretches Sn–F antisymmetrically"}, {"frequency_cm-1": 540, "symmetry": "Eu", "allowed_in": "infrared", "gruneisen_parameter": 0.27, "slope_cm-1_per_GPa": 6.0, "kinetic_energy_and_motion": "F 78%, Sn 22%; stretches Sn–F antisymmetrically"}, {"frequency_cm-1": 556, "symmetry": "A1g", "allowed_in": "Raman", "gruneisen_parameter": 0.26, "slope_cm-1_per_GPa": 5.8, "kinetic_energy_and_motion": "F 100%; stretches Sn–F symmetrically"}], "bulk_modulus_GPa": 25, "percent_change_of_axes_for_1_percent_of_volume": {"a": 0.24, "c": 0.51}}, "ground_state": {"method": "r²SCAN", "program": "dft", "energy_above_hull_meV_per_atom": 0, "magnetic_order": "none"}, "notes_on_the_results": {"notes": ["A separate calculation of its harmonic spectrum, by frozen waves, found no imaginary mode at its own wavevectors.", "The remaining notes are on the crystal's structure and ground state.", "Learned potentials relaxed some other structures of this formula and put them higher, and DFT didn't calculate them, so one may still be lower."]}, "run_times": {"this_property": ["r²SCAN relaxation in a fixed cell, 7 runs (9 atoms, 243 k-points): from 5 s (2 steps) to 7 s (3 steps) on 16 vCPUs (AMD EPYC), summing to 44 s.", "r²SCAN DFPT Γ-point phonons with their ground state, 3 runs (9 atoms, 80 k-points): 15 to 30 s each on 16 vCPUs (Intel Xeon), summing to 67 s.", "Together these used 30 vCPU-minutes."]}}